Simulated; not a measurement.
{"formula": "ZrMnFeSi2", "space_group": "I-4m2", "property": "relaxed structure and formation energy", "method": {"name": "r²SCAN", "program": "dft", "known_error": "On magnetic metals in our tests, it missed measured formation enthalpies by 0.08 eV per atom and volumes by 2% on average. Its competing phases and elements may have used any of our builds. Put on one zero, their energies agreed within 0.13 meV per atom in nine of ten, but about one magnetic run in fifty ended in another state."}, "notes": ["A learned potential took the relaxation's first steps, and DFT finished it. No distortion of lower symmetry was looked for, except any that an order of spins or orbitals brings, so the crystal may be unstable against one.", "The hull is built from a list of measured and predicted phases of these elements, in the same method. Most of those were relaxed by a learned potential and then loosely by DFT, which in a few left the potential's cell as it was.", "In our tests the cohesive energies of 22 transition metals missed by 0.4 eV per atom on average, and a compound carries its elements' errors in proportion.", "The states at the Fermi level are averaged over about 0.1 eV.", "Our list of phases has no other structure of this formula, so none was compared.", "r²SCAN puts the magnetic metals Cr, Fe and Co too low in energy beside many of their compounds, so one that has been made can seem unstable, most of all where that element is among its competing phases. In our tests, the formation energies of CoSb, Co₂P, Zr₂Co, HfCo₂, FeGe, FeSi and Cr₃Si lay about 0.1 to 0.2 eV per atom above measured ones, but those of Pt's alloys with Cr or Fe (CrPt₃, FePt, FePt₃ and Fe₃Pt) lay about as far below.", "r²SCAN can give a metal moments that are too large, or that the real one lacks, and can choose the wrong order."], "values": {"formation_energy_eV_per_atom": -0.604, "energy_above_hull_meV_per_atom": 0, "cohesive_energy_eV_per_atom": 5.19, "band_gap_eV": 0.0, "states_at_fermi_level_per_eV_per_atom": 0.45, "unenhanced_sommerfeld_coefficient_mJ_per_K2_per_mol_of_atoms": 1.05, "density_g_per_cm3": 5.96, "volume_Å3_per_atom": 14.39, "magnetic_order": "ferromagnetic", "kind_of_order_is_decided_in_this_method": true, "net_moment_μB_per_formula_unit": 4.84, "dimensions_of_bonding": 3, "is_polar": false, "nearest_neighbours_Å": {"Si–Si": 2.31, "Fe–Si": 2.37, "Mn–Si": 2.37, "Zr–Si": 2.86}, "neighbours": {"Zr": "8 Si at 2.86 Å, 4 Mn at 3.22 Å, 4 Fe at 3.22 Å and 4 Zr at 3.70 Å", "Mn": "4 Si at 2.37 Å, 4 Fe at 2.61 Å and 4 Zr at 3.22 Å", "Fe": "4 Si at 2.37 Å, 4 Mn at 2.61 Å and 4 Zr at 3.22 Å", "Si": "1 Si at 2.31 Å, 2 Mn at 2.37 Å, 2 Fe at 2.37 Å and 4 Zr at 2.86 Å"}, "shortest_distances_of_other_pairs_Å": {"Mn–Mn": 3.7, "Fe–Fe": 3.7}, "lowest_mixture_of_other_formulas": [{"formula": "MnFeSi", "space_group": "Pnma", "share_of_atoms": 0.6, "formation_energy_eV_per_atom": -0.352, "structure_is_by_analogy": true}, {"formula": "ZrSi", "space_group": "Cmcm", "share_of_atoms": 0.4, "formation_energy_eV_per_atom": -0.98, "structure_is_from": "the Materials Project"}], "energy_above_that_mixture_meV_per_atom": -1}, "structure": {"cell": {"a": 3.697, "c": 10.532}, "sites": [["Zr", "2a", 0, 0, 0], ["Mn", "2c", 0, 0.5, 0.25], ["Fe", "2d", 0, 0.5, 0.75], ["Si", "4e", 0, 0, 0.3902]], "relaxed_in": "r²SCAN", "before_relaxation": {"source": "a calculated one from the Open Quantum Materials Database", "space_group": "I-4m2", "cell": {"a": 3.731, "c": 10.202}, "sites": [["Zr", "2a", 0, 0, 0], ["Mn", "2c", 0, 0.5, 0.25], ["Fe", "2d", 0, 0.5, 0.75], ["Si", "4e", 0, 0, 0.3844]]}}, "notes_on_the_results": {"notes": ["The formation energy is relative to ω-Zr (lower in r²SCAN than its usual form), antiferromagnetic δ-Mn (lower in r²SCAN than its usual form), ferromagnetic bcc Fe and diamond Si."]}, "run_times": {"relaxation_and_ground_state": ["The learned potential PET-OMat, first guess at the structure, which DFT may not use (5 atoms): 11 s on 4 vCPUs (AMD EPYC).", "r²SCAN single point, 18 runs: from 5 s (5 atoms, 512 k-points, light settings) to 53 s (10 atoms, 588 k-points, spin-polarised) on 4 vCPUs (AMD EPYC), summing to 5.5 min.", "r²SCAN single point, 7 runs (spin-polarised): from 11 s (10 atoms, 288 k-points, light settings) to 47 s (20 atoms, 392 k-points) on 16 vCPUs, summing to 2.7 min.", "r²SCAN relaxation (5 atoms, 576 k-points, spin-polarised, 6 steps): 25 s on 4 vCPUs (AMD EPYC).", "r²SCAN relaxation, 2 runs (spin-polarised, 5 steps): 22 s (10 atoms, 256 k-points) and 28 s (20 atoms, 128 k-points) on 16 vCPUs (AMD EPYC).", "r²SCAN single point with band energies (5 atoms, 1,568 k-points, bands at 284 k-points, spin-polarised): 11 s on 16 vCPUs (AMD EPYC).", "Together these used 84 vCPU-minutes."]}}